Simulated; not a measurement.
{"material": "amorphous SiO₂/largely crystalline HfO₂ with an oxide layer of 50% Ge and 50% Rb, at 3.6×10¹⁴ cations/cm²", "family": "thinner and thicker dipole layers between amorphous silica and largely crystalline hafnia", "design": {"dopant": "Rb", "codopant": "Ge", "share": 50, "cations": 4}, "added_cations_1e14_per_cm2": {"Ge": 1.81, "Rb": 1.81}, "method": "Learned potentials made this structure. NEP89 quenched the two films, and PET-MAD relaxed them, and then, with every mass set to 25 u, melted the middle of the stack at 5000 K, held it at 3200 K for 4.5 ps, cooled it to 1400 K in 9 ps and then to 100 K, and relaxed it. r²SCAN at 500 eV (PAW, Γ point, dipole correction) then relaxed it for up to 12 steps, towards 0.12 eV/Å. Atoms tagged 0 stayed where the potentials put them, and those tagged 2 moved as one body. The undoped stacks' and crystalline oxides' values were calculated beforehand in the DFT code, with the same PAW files. A threshold shift is the vacuum step of a blank, which is the same stack with a layer of HfO₂, less this stack's. The blank's layer has as many cations as this one. What HSE06 adds to the blank is taken from a blank with eight. No cell was tested for whether bonds still join the silica to the hafnia.", "check_against_measurements": "At this dose the method failed its check. With La, Al and Y, mean shifts from the blank were 0.165 V off, where predicting no shift gives 0.166, though the three came out in the measured order. From the stack with no layer, which wasn't the check's zero, they were 0.05 V off. The measured values were interpolated or scaled from other doses, and the other elements and quantities are unchecked at this one. No measured shift was compared for Ge. No measured shift was compared for Rb.", "limits": "There is no silicon channel, gate metal or fixed charge, and the layer was put at the interface by hand. The potentials have no explicit long-range electrostatics. PET-MAD's energies favour large dipoles more than r²SCAN's do, so it probably exaggerates differences between layers. The slab's free faces can set its gap. The melt's height is fixed by an assumed volume for each oxide, which the added thickness mostly repeats.", "note": "This is one small glass. Its step scatters from glass to glass by 0.6 to 1.2 V, depending on the layer, so only the mean of many is a prediction. A state's shares are as the DFT code divides it among the atoms, and another division would give other shares.", "zero_of_the_shifts": "The blank only adds HfO₂ to HfO₂, which should shift nothing, yet its vacuum step lies 0.21 ± 0.05 V from that of the stack with no layer, for an unknown cause. So the zero of these shifts is unsure by about that much, and those from the blank were mostly more negative than the measured ones.", "threshold_shift_of_all_cells_V": {"mean": -0.811, "standard_error": 0.086, "cells": 125, "mean_from_the_stack_with_no_layer": -0.596}, "r2SCAN": {"vacuum_step_hafnia_less_silica_eV": 0.217, "slab_gap_eV": 3.842, "highest_filled_state_shares": {"O": 0.95, "Si": 0.0, "Hf": 0.05, "Rb": 0.0, "Ge": 0.0}, "lowest_empty_state_shares": {"O": 0.69, "Si": 0.23, "Hf": 0.03, "Rb": 0.03, "Ge": 0.02}, "threshold_shift_V": -1.749, "largest_force_left_eV_per_angstrom": 0.114, "dopants": {"Ge": {"effective_coordination_number": 3.95, "oxygen_bond_angstrom": 1.749, "share_of_its_oxygens_on_Si": 0.38, "share_of_its_oxygens_on_Hf": 0.62}, "Rb": {"effective_coordination_number": 6.27, "oxygen_bond_angstrom": 2.979, "share_of_its_oxygens_on_Si": 0.64, "share_of_its_oxygens_on_Hf": 0.43}}, "Si_O_Si_bridges": 45, "oxygens_on_one_Si": 6, "O_O_bonds": 0}, "structure_from_the_learned_potentials": {"cell_angstrom": [10.5, 10.5, 28.0], "elements": "O O O O O O Si O Si Si Si O O O O O Si Si Si O O O O O O Si Si Si O O O Si O O O O Si O O O O Si O O O O Si Si O O Si Si O O Si O O O O O Si Si Si Si O O O Si O O O Si O O Hf O O Hf Hf Hf O O O Hf O O O O Hf O O O Hf O O Hf O O O O Hf O Hf O O Hf O O O O O O Hf Hf Hf O Hf Hf O O O Hf Hf O Hf O O O Hf O Hf O O O O O O O O Hf Hf O O Hf O Rb Rb O O O O Ge Ge", "tags": "010001100100101110101101100111011110100001101111011100001100000110101010222211121121122122122121222111221222211122111111122211121211212121222211111111111", "positions_angstrom": [[2.609, 7.785, 8.327], [8.954, 9.38, 14.509], [5.663, 5.964, 8.544], [4.306, 8.141, 6.378], [8.296, 1.01, 6.215], [8.195, 8.033, 11.85], [10.151, 2.164, 11.6], [8.242, 5.737, 7.539], [5.286, 4.387, 8.477], [0.717, 6.506, 11.988], [10.488, 8.053, 6.492], [6.395, 3.799, 7.468], [3.568, 3.146, 11.818], [2.153, 3.563, 5.758], [5.336, 3.805, 9.95], [1.295, 9.656, 9.516], [2.118, 3.851, 11.665], [8.825, 5.439, 6.052], [1.28, 8.067, 9.201], [3.838, 4.085, 7.815], [5.022, 1.275, 10.447], [5.575, 5.519, 13.546], [0.274, 1.742, 6.048], [9.016, 2.111, 12.699], [6.84, 9.906, 13.058], [6.728, 1.001, 6.545], [0.624, 3.317, 6.293], [6.83, 8.935, 11.764], [7.884, 6.877, 9.725], [10.295, 0.66, 10.961], [6.477, 1.127, 8.173], [5.762, 0.235, 9.364], [1.789, 5.287, 12.36], [6.64, 9.784, 10.381], [6.084, 3.135, 12.315], [6.797, 8.0, 7.562], [0.827, 3.219, 9.321], [1.538, 8.068, 5.974], [9.853, 0.628, 8.243], [2.889, 5.972, 6.303], [6.051, 10.086, 6.121], [5.517, 7.157, 13.57], [1.478, 1.72, 9.274], [4.785, 4.361, 5.398], [3.603, 9.449, 16.662], [1.872, 4.169, 10.091], [5.014, 2.79, 11.142], [0.423, 0.495, 9.461], [9.567, 6.902, 5.754], [9.967, 3.098, 10.246], [7.323, 9.238, 14.502], [8.347, 6.537, 11.213], [9.976, 4.324, 5.723], [4.895, 9.647, 8.443], [7.15, 6.618, 8.356], [6.222, 2.207, 5.561], [5.598, 7.858, 12.051], [1.331, 7.399, 10.706], [7.487, 4.775, 5.289], [0.604, 3.731, 7.847], [3.409, 4.463, 6.281], [5.507, 8.925, 7.124], [6.265, 3.812, 5.848], [6.74, 4.498, 12.969], [4.14, 7.745, 14.184], [0.049, 7.833, 8.144], [1.062, 2.733, 12.243], [2.859, 7.511, 6.743], [7.397, 5.382, 11.785], [9.984, 9.557, 6.143], [1.716, 9.151, 14.487], [9.77, 0.587, 6.636], [8.88, 3.685, 20.697], [1.887, 8.936, 20.704], [7.13, 10.35, 21.182], [3.63, 1.29, 22.711], [0.21, 4.717, 19.093], [3.782, 0.843, 17.599], [1.8, 3.348, 18.574], [5.382, 2.437, 22.285], [2.259, 7.072, 16.257], [7.13, 5.038, 19.051], [3.635, 8.981, 22.662], [10.496, 0.853, 17.085], [6.859, 7.633, 14.366], [1.883, 6.214, 20.894], [7.133, 6.54, 22.706], [0.225, 7.526, 18.875], [7.132, 5.1, 21.18], [1.882, 3.686, 20.699], [9.846, 5.952, 11.316], [5.385, 3.683, 20.698], [3.631, 10.349, 21.185], [5.775, 10.439, 18.219], [8.882, 8.934, 20.7], [7.153, 6.209, 17.314], [0.133, 6.54, 22.708], [5.38, 0.962, 20.896], [7.132, 1.291, 22.706], [10.373, 2.394, 18.325], [10.4, 8.262, 15.133], [1.938, 1.483, 17.153], [8.881, 2.437, 22.282], [3.633, 3.732, 22.656], [3.419, 7.451, 18.733], [1.884, 7.685, 22.286], [1.882, 0.964, 20.896], [0.131, 1.292, 22.709], [3.634, 6.538, 22.707], [7.307, 2.475, 18.324], [8.995, 7.51, 16.577], [2.318, 4.401, 17.023], [0.132, 10.351, 21.184], [3.632, 5.1, 21.18], [9.192, 8.641, 18.331], [9.835, 2.048, 15.482], [5.431, 3.44, 18.519], [3.669, 5.886, 17.392], [8.558, 4.824, 16.91], [8.651, 0.024, 17.517], [3.659, 2.338, 18.948], [5.383, 7.686, 22.282], [1.882, 2.437, 22.284], [0.131, 8.982, 22.66], [5.175, 8.579, 18.513], [3.45, 10.012, 19.115], [7.177, 1.628, 14.979], [8.882, 0.961, 20.894], [1.752, 8.671, 18.575], [5.38, 8.934, 20.697], [6.93, 0.95, 16.863], [5.166, 2.08, 16.884], [5.383, 6.212, 20.892], [3.741, 4.837, 19.1], [7.129, 8.983, 22.656], [5.462, 4.826, 17.068], [7.132, 3.734, 22.658], [7.24, 7.866, 18.6], [0.129, 3.733, 22.655], [0.132, 5.101, 21.181], [8.883, 7.686, 22.285], [8.883, 6.213, 20.894], [0.258, 10.185, 19.047], [8.923, 3.825, 18.561], [5.319, 7.239, 16.996], [0.404, 4.728, 15.22], [2.932, 9.765, 12.041], [7.889, 4.108, 14.053], [0.326, 7.152, 13.405], [6.559, 9.754, 15.782], [0.492, 9.296, 16.813], [8.519, 2.446, 14.37], [3.006, 8.409, 15.386]]}, "structure_after_r2SCAN": {"cell_angstrom": [10.5, 10.5, 28.0], "elements": "O O O O O O Si O Si Si Si O O O O O Si Si Si O O O O O O Si Si Si O O O Si O O O O Si O O O O Si O O O O Si Si O O Si Si O O Si O O O O O Si Si Si Si O O O Si O O O Si O O Hf O O Hf Hf Hf O O O Hf O O O O Hf O O O Hf O O Hf O O O O Hf O Hf O O Hf O O O O O O Hf Hf Hf O Hf Hf O O O Hf Hf O Hf O O O Hf O Hf O O O O O O O O Hf Hf O O Hf O Rb Rb O O O O Ge Ge", "tags": "010001100100101110101101100111011110100001101111011100001100000110101010222211121121122122122121222111221222211122111111122211121211212121222211111111111", "positions_angstrom": [[2.609, 7.785, 8.327], [8.963, 9.519, 14.322], [5.663, 5.964, 8.544], [4.306, 8.141, 6.378], [8.296, 1.01, 6.215], [8.261, 8.074, 11.792], [10.142, 2.194, 11.55], [8.242, 5.737, 7.539], [5.286, 4.387, 8.477], [0.732, 6.525, 11.955], [10.488, 8.053, 6.492], [6.395, 3.799, 7.468], [3.552, 3.112, 11.798], [2.153, 3.563, 5.758], [5.324, 3.783, 9.932], [1.305, 9.667, 9.482], [2.122, 3.863, 11.657], [8.825, 5.439, 6.052], [1.28, 8.077, 9.193], [3.838, 4.085, 7.815], [5.048, 1.264, 10.455], [5.55, 5.626, 13.452], [0.274, 1.742, 6.048], [8.946, 2.198, 12.567], [6.83, 9.978, 12.932], [6.728, 1.001, 6.545], [0.624, 3.317, 6.293], [6.891, 8.969, 11.678], [7.93, 6.922, 9.682], [10.316, 0.682, 10.94], [6.477, 1.127, 8.173], [5.778, 0.235, 9.355], [1.807, 5.31, 12.33], [6.735, 9.802, 10.284], [6.062, 3.205, 12.296], [6.797, 8.0, 7.562], [0.865, 3.217, 9.309], [1.538, 8.068, 5.974], [9.853, 0.628, 8.243], [2.889, 5.972, 6.303], [6.051, 10.086, 6.121], [5.519, 7.266, 13.45], [1.509, 1.716, 9.238], [4.785, 4.361, 5.398], [3.632, 9.72, 16.356], [1.904, 4.168, 10.074], [5.011, 2.789, 11.141], [0.437, 0.507, 9.448], [9.567, 6.902, 5.754], [9.987, 3.103, 10.183], [7.34, 9.352, 14.386], [8.376, 6.568, 11.174], [9.976, 4.324, 5.723], [4.895, 9.647, 8.443], [7.15, 6.618, 8.356], [6.222, 2.207, 5.561], [5.658, 7.896, 11.909], [1.338, 7.404, 10.675], [7.487, 4.775, 5.289], [0.604, 3.731, 7.847], [3.409, 4.463, 6.281], [5.507, 8.925, 7.124], [6.265, 3.812, 5.848], [6.707, 4.594, 12.896], [4.134, 7.898, 13.982], [0.049, 7.833, 8.144], [1.038, 2.766, 12.212], [2.859, 7.511, 6.743], [7.367, 5.436, 11.681], [9.984, 9.557, 6.143], [1.713, 9.328, 14.22], [9.77, 0.587, 6.636], [8.891, 3.952, 20.439], [1.898, 9.203, 20.446], [7.142, 10.617, 20.924], [3.642, 1.557, 22.453], [0.222, 4.967, 18.814], [3.777, 1.092, 17.36], [1.813, 3.595, 18.327], [5.393, 2.704, 22.027], [2.24, 7.311, 16.045], [7.139, 5.278, 18.795], [3.647, 9.248, 22.404], [10.529, 1.064, 16.917], [6.861, 7.737, 14.257], [1.895, 6.481, 20.636], [7.144, 6.808, 22.448], [0.233, 7.768, 18.67], [7.143, 5.366, 20.923], [1.894, 3.953, 20.442], [9.86, 5.947, 11.296], [5.397, 3.95, 20.44], [3.643, 10.616, 20.928], [5.775, 10.677, 18.027], [8.893, 9.201, 20.442], [7.157, 6.441, 17.066], [0.145, 6.807, 22.45], [5.392, 1.229, 20.638], [7.144, 1.558, 22.449], [10.38, 2.63, 18.108], [10.414, 8.431, 14.994], [1.944, 1.751, 16.917], [8.893, 2.704, 22.024], [3.645, 3.999, 22.398], [3.434, 7.691, 18.475], [1.896, 7.952, 22.028], [1.894, 1.231, 20.638], [0.143, 1.559, 22.451], [3.646, 6.806, 22.449], [7.327, 2.697, 18.099], [9.025, 7.711, 16.399], [2.351, 4.62, 16.76], [0.144, 10.618, 20.927], [3.644, 5.366, 20.922], [9.186, 8.87, 18.171], [9.813, 2.225, 15.315], [5.445, 3.67, 18.267], [3.68, 6.112, 17.142], [8.538, 5.033, 16.655], [8.674, 0.23, 17.324], [3.677, 2.58, 18.706], [5.394, 7.953, 22.024], [1.894, 2.704, 22.026], [0.143, 9.249, 22.402], [5.191, 8.808, 18.28], [3.451, 10.243, 18.846], [7.134, 1.73, 14.772], [8.894, 1.228, 20.636], [1.768, 8.893, 18.352], [5.392, 9.201, 20.439], [6.947, 1.14, 16.698], [5.195, 2.289, 16.651], [5.394, 6.478, 20.634], [3.752, 5.083, 18.839], [7.141, 9.25, 22.399], [5.47, 5.04, 16.805], [7.144, 4.001, 22.4], [7.239, 8.091, 18.374], [0.141, 4.0, 22.397], [0.144, 5.368, 20.924], [8.894, 7.953, 22.027], [8.895, 6.48, 20.636], [0.272, 10.427, 18.806], [8.933, 4.063, 18.321], [5.323, 7.459, 16.76], [0.35, 4.895, 15.089], [3.011, 9.957, 11.926], [7.89, 4.241, 13.943], [0.338, 7.211, 13.339], [6.602, 9.876, 15.672], [0.548, 9.525, 16.59], [8.486, 2.573, 14.233], [2.997, 8.629, 15.154]]}, "run_times": ["melt and quench of 2 cells with the learned potential PET-MAD, 64 runs (153 atoms): 1,929 to 5,661 s each on 4 vCPUs (AMD EPYC, Intel Xeon).", "r²SCAN relaxation, 128 runs (153 atoms): 96 to 841 s each on 16 vCPUs (AMD EPYC, Intel Xeon).", "HSE06 single point, 4 runs (153 atoms): 446 to 728 s each on 16 vCPUs (AMD EPYC, Intel Xeon)."]}